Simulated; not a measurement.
{"material": "amorphous Si₀.₇Ho₀.₃O₁.₈₅ on GaN", "family": "amorphous insulators on GaN and silicon carbide", "design": {"channel": "GaN", "host": "Si", "guest": "Ho", "share": 0.3, "nitrogen": 0}, "what": "one periodic stack of amorphous Si₀.₇Ho₀.₃O₁.₈₅ and GaN(0001), with two interfaces", "formula": "Ga120Ho12H18N120O83Si28", "method": "Quenched from the melt with the learned potential PET-MAD, and partly relaxed in r²SCAN (our DFT code) with the channel's inner planes held. The barriers use this stack's line-up, HSE06 edges for the channel, and dielectric-dependent PBE0 edges for the vibrating glass. The channel is two mirrored halves, whose backs are capped with hydrogen and face each other across a gap.", "check_against_measurements": {"summary": "Barriers for holes were compared with 18 photoemission values from three groups, mostly of simple oxides on GaN. A change of insulator within one group's values was 0.63 eV off, against 1.03 eV for predicting no change, but among the metal oxides alone it was hardly better than predicting no change. Barriers for electrons failed the same check (1.6 eV off, no better than no change), and oxynitrides, the interface's own dipole and the other properties are unchecked.", "properties": {"barrier for holes": {"bar": "missed, with an error in a change of 0.63 eV, where 0.5 was allowed and predicting no change gives 1.03", "least_change_taken_as_resolved": "0.65 eV"}}, "failed": {"barrier for electrons": "an error in a change of 1.63 eV, against a bar of 0.50 and 1.60 for predicting no change"}}, "known_limit": "Against 12 measured cases on GaN and SiC, ten of this method's conduction edges were within about 0.8 eV, as often high as low. MgO's was about 3 eV too low, and that of an oxide of Al and Ti 1.5 eV too high. So a change in the barrier for electrons between insulators was no better than predicting none. Where our DFT code holds a lanthanide's 4f shell in the core, it uses pslibrary's PAW files with an added f projector. That projector was set by agreement with VASP, so a repeat in VASP isn't wholly independent.", "caveats": ["The learned potential treated Ho as Y. DFT has Ho with its 4f shell in the core, so the edges leave out any 4f levels.", "By our own rule, a cell is partly crystallised if its cations' strongest Bragg peak is over half a perfect crystal's. Glassy ones have 0.15 to 0.4 of it, and some lie between.", "The hybrid's gaps of these glasses can miss those of real films by about 2 eV either way. Silica's is 9.9 eV against a measured 8.9 (Afanas'ev and Stesmans, 2000), and MgO's barriers on GaN are 2.3 eV for holes and 0.1 for electrons, against a measured 1.2 and 2.8 (Supardan and colleagues, 2019)."], "against_photoemission": "This very pair wasn't compared. In the check's SiO₂ on GaN, the barrier for holes is within 0.1 eV of the median of 2 series of measurements (whose values span 1.2 eV). This design may miss by another amount.", "quench_ps": 13.8, "partly_crystallised": false, "strongest_bragg_peak_of_the_cations": 0.174, "barriers_ev": {"electrons": 3.287, "holes": 1.589}, "r2scan_gap_at_one_k_point_ev": 2.169, "largest_force_left_ev_angstrom": 0.057, "structure_from_learned_potential": {"lattice_angstrom": [[9.567, 5.524, 0.0], [-9.567, 5.524, 0.0], [0.0, 0.0, 48.495]], "sites_fractional": [["Ga", 0.0116, 0.5042, 0.579], ["Ga", 0.1689, 0.8295, 0.5748], ["Ga", 0.9997, 0.9931, 0.5796], ["Ga", 0.1756, 0.3316, 0.5813], ["Ga", 0.3384, 0.6597, 0.5815], ["Ga", 0.3383, 0.1654, 0.5772], ["Ga", 0.5028, 0.4962, 0.5777], ["Ga", 0.6701, 0.8325, 0.5782], ["Ga", 0.4982, 0.9957, 0.5786], ["Ga", 0.6732, 0.3341, 0.5777], ["Ga", 0.8369, 0.6659, 0.5754], ["Ga", 0.8305, 0.1617, 0.5824], ["N", 0.1778, 0.6662, 0.5645], ["N", 0.3376, 0.9999, 0.5635], ["N", 0.1669, 0.1616, 0.5669], ["N", 0.3368, 0.496, 0.5652], ["N", 0.5018, 0.83, 0.5668], ["N", 0.5047, 0.3307, 0.5645], ["N", 0.6683, 0.6655, 0.5647], ["N", 0.8361, 0.0011, 0.566], ["N", 0.6665, 0.1639, 0.5663], ["N", 0.8417, 0.5007, 0.5649], ["N", 0.0006, 0.8306, 0.5638], ["N", 0.003, 0.3289, 0.5684], ["Ga", 0.1686, 0.666, 0.5248], ["Ga", 0.3347, 0.0006, 0.5242], ["Ga", 0.1663, 0.1662, 0.5258], ["Ga", 0.3332, 0.4997, 0.5254], ["Ga", 0.4993, 0.8322, 0.5258], ["Ga", 0.5006, 0.333, 0.5247], ["Ga", 0.6662, 0.6666, 0.5246], ["Ga", 0.8338, 0.0009, 0.5257], ["Ga", 0.6668, 0.1659, 0.5256], ["Ga", 0.8349, 0.4999, 0.5246], ["Ga", 1.0, 0.8337, 0.5242], ["Ga", 0.0003, 0.3318, 0.5267], ["N", 0.0, 0.5, 0.5118], ["N", 0.1667, 0.8333, 0.5118], ["N", 0.0, 0.0, 0.5118], ["N", 0.1667, 0.3333, 0.5118], ["N", 0.3333, 0.6667, 0.5118], ["N", 0.3333, 0.1667, 0.5118], ["N", 0.5, 0.5, 0.5118], ["N", 0.6667, 0.8333, 0.5118], ["N", 0.5, 0.0, 0.5118], ["N", 0.6667, 0.3333, 0.5118], ["N", 0.8333, 0.6667, 0.5118], ["N", 0.8333, 0.1667, 0.5118], ["Ga", 0.0, 0.5, 0.4715], ["Ga", 0.1667, 0.8333, 0.4715], ["Ga", 0.0, 0.0, 0.4715], ["Ga", 0.1667, 0.3333, 0.4715], ["Ga", 0.3333, 0.6667, 0.4715], ["Ga", 0.3333, 0.1667, 0.4715], ["Ga", 0.5, 0.5, 0.4715], ["Ga", 0.6667, 0.8333, 0.4715], ["Ga", 0.5, 0.0, 0.4715], ["Ga", 0.6667, 0.3333, 0.4715], ["Ga", 0.8333, 0.6667, 0.4715], ["Ga", 0.8333, 0.1667, 0.4715], ["N", 0.1667, 0.6667, 0.4583], ["N", 0.3333, 1.0, 0.4583], ["N", 0.1667, 0.1667, 0.4583], ["N", 0.3333, 0.5, 0.4583], ["N", 0.5, 0.8333, 0.4583], ["N", 0.5, 0.3333, 0.4583], ["N", 0.6667, 0.6667, 0.4583], ["N", 0.8333, 1.0, 0.4583], ["N", 0.6667, 0.1667, 0.4583], ["N", 0.8333, 0.5, 0.4583], ["N", 0.0, 0.8333, 0.4583], ["N", 1.0, 0.3333, 0.4583], ["Ga", 0.1667, 0.6667, 0.4179], ["Ga", 0.3333, 1.0, 0.4179], ["Ga", 0.1667, 0.1667, 0.4179], ["Ga", 0.3333, 0.5, 0.4179], ["Ga", 0.5, 0.8333, 0.4179], ["Ga", 0.5, 0.3333, 0.4179], ["Ga", 0.6667, 0.6667, 0.4179], ["Ga", 0.8333, 1.0, 0.4179], ["Ga", 0.6667, 0.1667, 0.4179], ["Ga", 0.8333, 0.5, 0.4179], ["Ga", 0.0, 0.8333, 0.4179], ["Ga", 1.0, 0.3333, 0.4179], ["N", 0.0, 0.5, 0.4047], ["N", 0.1667, 0.8333, 0.4047], ["N", 0.0, 0.0, 0.4047], ["N", 0.1667, 0.3333, 0.4047], ["N", 0.3333, 0.6667, 0.4047], ["N", 0.3333, 0.1667, 0.4047], ["N", 0.5, 0.5, 0.4047], ["N", 0.6667, 0.8333, 0.4047], ["N", 0.5, 0.0, 0.4047], ["N", 0.6667, 0.3333, 0.4047], ["N", 0.8333, 0.6667, 0.4047], ["N", 0.8333, 0.1667, 0.4047], ["Ga", 0.0, 0.5, 0.3643], ["Ga", 0.1667, 0.8333, 0.3643], ["Ga", 0.0, 0.0, 0.3643], ["Ga", 0.1667, 0.3333, 0.3643], ["Ga", 0.3333, 0.6667, 0.3643], ["Ga", 0.3333, 0.1667, 0.3643], ["Ga", 0.5, 0.5, 0.3643], ["Ga", 0.6667, 0.8333, 0.3643], ["Ga", 0.5, 0.0, 0.3643], ["Ga", 0.6667, 0.3333, 0.3643], ["Ga", 0.8333, 0.6667, 0.3643], ["Ga", 0.8333, 0.1667, 0.3643], ["N", 0.1667, 0.6667, 0.3511], ["N", 0.3333, 1.0, 0.3511], ["N", 0.1667, 0.1667, 0.3511], ["N", 0.3333, 0.5, 0.3511], ["N", 0.5, 0.8333, 0.3511], ["N", 0.5, 0.3333, 0.3511], ["N", 0.6667, 0.6667, 0.3511], ["N", 0.8333, 1.0, 0.3511], ["N", 0.6667, 0.1667, 0.3511], ["N", 0.8333, 0.5, 0.3511], ["N", 0.0, 0.8333, 0.3511], ["N", 1.0, 0.3333, 0.3511], ["H", 0.3333, 1.0, 0.3301], ["H", 0.1667, 0.1667, 0.3301], ["H", 0.3333, 0.5, 0.3301], ["H", 0.5, 0.8333, 0.3301], ["H", 0.6667, 0.6667, 0.3301], ["H", 0.6667, 0.1667, 0.3301], ["H", 0.8333, 0.5, 0.3301], ["H", 0.0, 0.8333, 0.3301], ["H", 1.0, 0.3333, 0.3301], ["Ga", 0.9983, 0.5053, 0.0029], ["Ga", 0.167, 0.835, 0.0044], ["Ga", 0.0008, 0.9966, 0.998], ["Ga", 0.1603, 0.3362, 0.9988], ["Ga", 0.3326, 0.6664, 0.001], ["Ga", 0.3318, 0.171, 0.9988], ["Ga", 0.4987, 0.5021, 0.9999], ["Ga", 0.6667, 0.8381, 0.0013], ["Ga", 0.4957, 0.9987, 0.0015], ["Ga", 0.6617, 0.3254, 0.9948], ["Ga", 0.8232, 0.6637, 0.0019], ["Ga", 0.8343, 0.1713, 0.0008], ["N", 0.1676, 0.6668, 0.0153], ["N", 0.3318, 0.0065, 0.0142], ["N", 0.1624, 0.1691, 0.0116], ["N", 0.3299, 0.4976, 0.0124], ["N", 0.499, 0.8327, 0.0142], ["N", 0.5031, 0.3365, 0.0115], ["N", 0.6619, 0.6688, 0.0145], ["N", 0.8371, 0.0037, 0.0123], ["N", 0.6638, 0.1658, 0.0125], ["N", 0.8235, 0.4953, 0.0122], ["N", 0.9945, 0.8288, 0.0137], ["N", 0.9994, 0.3373, 0.0146], ["Ga", 0.1671, 0.6661, 0.0548], ["Ga", 0.334, 0.0022, 0.0541], ["Ga", 0.1661, 0.1671, 0.0526], ["Ga", 0.3327, 0.4992, 0.0532], ["Ga", 0.5, 0.8332, 0.054], ["Ga", 0.5015, 0.3338, 0.0524], ["Ga", 0.6657, 0.6667, 0.0542], ["Ga", 0.8346, 0.0009, 0.0531], ["Ga", 0.6666, 0.1677, 0.053], ["Ga", 0.8306, 0.4982, 0.0531], ["Ga", 0.9987, 0.8331, 0.054], ["Ga", 0.0006, 0.3336, 0.0541], ["N", 0.0, 0.5, 0.0668], ["N", 0.1667, 0.8333, 0.0668], ["N", 0.0, 0.0, 0.0668], ["N", 0.1667, 0.3333, 0.0668], ["N", 0.3333, 0.6667, 0.0668], ["N", 0.3333, 0.1667, 0.0668], ["N", 0.5, 0.5, 0.0668], ["N", 0.6667, 0.8333, 0.0668], ["N", 0.5, 0.0, 0.0668], ["N", 0.6667, 0.3333, 0.0668], ["N", 0.8333, 0.6667, 0.0668], ["N", 0.8333, 0.1667, 0.0668], ["Ga", 0.0, 0.5, 0.1071], ["Ga", 0.1667, 0.8333, 0.1071], ["Ga", 0.0, 0.0, 0.1071], ["Ga", 0.1667, 0.3333, 0.1071], ["Ga", 0.3333, 0.6667, 0.1071], ["Ga", 0.3333, 0.1667, 0.1071], ["Ga", 0.5, 0.5, 0.1071], ["Ga", 0.6667, 0.8333, 0.1071], ["Ga", 0.5, 0.0, 0.1071], ["Ga", 0.6667, 0.3333, 0.1071], ["Ga", 0.8333, 0.6667, 0.1071], ["Ga", 0.8333, 0.1667, 0.1071], ["N", 0.1667, 0.6667, 0.1203], ["N", 0.3333, 1.0, 0.1203], ["N", 0.1667, 0.1667, 0.1203], ["N", 0.3333, 0.5, 0.1203], ["N", 0.5, 0.8333, 0.1203], ["N", 0.5, 0.3333, 0.1203], ["N", 0.6667, 0.6667, 0.1203], ["N", 0.8333, 1.0, 0.1203], ["N", 0.6667, 0.1667, 0.1203], ["N", 0.8333, 0.5, 0.1203], ["N", 0.0, 0.8333, 0.1203], ["N", 1.0, 0.3333, 0.1203], ["Ga", 0.1667, 0.6667, 0.1607], ["Ga", 0.3333, 1.0, 0.1607], ["Ga", 0.1667, 0.1667, 0.1607], ["Ga", 0.3333, 0.5, 0.1607], ["Ga", 0.5, 0.8333, 0.1607], ["Ga", 0.5, 0.3333, 0.1607], ["Ga", 0.6667, 0.6667, 0.1607], ["Ga", 0.8333, 1.0, 0.1607], ["Ga", 0.6667, 0.1667, 0.1607], ["Ga", 0.8333, 0.5, 0.1607], ["Ga", 0.0, 0.8333, 0.1607], ["Ga", 1.0, 0.3333, 0.1607], ["N", 0.0, 0.5, 0.1739], ["N", 0.1667, 0.8333, 0.1739], ["N", 0.0, 0.0, 0.1739], ["N", 0.1667, 0.3333, 0.1739], ["N", 0.3333, 0.6667, 0.1739], ["N", 0.3333, 0.1667, 0.1739], ["N", 0.5, 0.5, 0.1739], ["N", 0.6667, 0.8333, 0.1739], ["N", 0.5, 0.0, 0.1739], ["N", 0.6667, 0.3333, 0.1739], ["N", 0.8333, 0.6667, 0.1739], ["N", 0.8333, 0.1667, 0.1739], ["Ga", 0.0, 0.5, 0.2142], ["Ga", 0.1667, 0.8333, 0.2142], ["Ga", 0.0, 0.0, 0.2142], ["Ga", 0.1667, 0.3333, 0.2142], ["Ga", 0.3333, 0.6667, 0.2142], ["Ga", 0.3333, 0.1667, 0.2142], ["Ga", 0.5, 0.5, 0.2142], ["Ga", 0.6667, 0.8333, 0.2142], ["Ga", 0.5, 0.0, 0.2142], ["Ga", 0.6667, 0.3333, 0.2142], ["Ga", 0.8333, 0.6667, 0.2142], ["Ga", 0.8333, 0.1667, 0.2142], ["N", 0.1667, 0.6667, 0.2274], ["N", 0.3333, 1.0, 0.2274], ["N", 0.1667, 0.1667, 0.2274], ["N", 0.3333, 0.5, 0.2274], ["N", 0.5, 0.8333, 0.2274], ["N", 0.5, 0.3333, 0.2274], ["N", 0.6667, 0.6667, 0.2274], ["N", 0.8333, 1.0, 0.2274], ["N", 0.6667, 0.1667, 0.2274], ["N", 0.8333, 0.5, 0.2274], ["N", 0.0, 0.8333, 0.2274], ["N", 1.0, 0.3333, 0.2274], ["H", 0.3333, 1.0, 0.2485], ["H", 0.1667, 0.1667, 0.2485], ["H", 0.3333, 0.5, 0.2485], ["H", 0.5, 0.8333, 0.2485], ["H", 0.6667, 0.6667, 0.2485], ["H", 0.6667, 0.1667, 0.2485], ["H", 0.8333, 0.5, 0.2485], ["H", 0.0, 0.8333, 0.2485], ["H", 1.0, 0.3333, 0.2485], ["O", 0.175, 0.8636, 0.611], ["Si", 0.8239, 0.8208, 0.6292], ["O", 0.6132, 0.4902, 0.8642], ["O", 0.1881, 0.0756, 0.919], ["O", 0.5562, 0.8081, 0.6834], ["O", 0.4509, 0.4789, 0.8198], ["O", 0.2386, 0.5566, 0.8938], ["O", 0.0627, 0.5491, 0.6144], ["O", 0.8246, 0.3927, 0.7621], ["O", 0.7171, 0.3837, 0.6156], ["O", 0.082, 0.4782, 0.7427], ["O", 0.6464, 0.703, 0.9183], ["O", 0.3062, 0.0034, 0.7675], ["Si", 0.3253, 0.8261, 0.9535], ["O", 0.9658, 0.7881, 0.8533], ["Si", 0.0269, 0.0033, 0.9298], ["O", 0.1669, 0.0482, 0.8127], ["Si", 0.458, 0.0965, 0.781], ["Si", 0.8867, 0.4369, 0.9], ["O", 0.4049, 0.4771, 0.6606], ["O", 0.8599, 0.2154, 0.9641], ["O", 0.195, 0.6187, 0.7861], ["O", 0.7817, 0.935, 0.8777], ["O", 0.5701, 0.148, 0.6616], ["Si", 0.3024, 0.4878, 0.637], ["Si", 0.0112, 0.7066, 0.7203], ["Si", 0.6867, 0.5051, 0.6275], ["O", 0.6081, 0.0714, 0.9185], ["O", 0.6877, 0.83, 0.6169], ["O", 0.6519, 0.7406, 0.8452], ["O", 0.7721, 0.0154, 0.7287], ["Ho", 0.3236, 0.5154, 0.9297], ["Ho", 0.4069, 0.9594, 0.8897], ["O", 0.4621, 0.9612, 0.9649], ["O", 0.5533, 0.2526, 0.7686], ["Ho", 0.7984, 0.2934, 0.6507], ["O", 0.782, 0.111, 0.6758], ["O", 0.691, 0.5227, 0.7495], ["Si", 0.7684, 0.6934, 0.7459], ["O", 0.796, 0.7938, 0.6611], ["Ho", 0.992, 0.7193, 0.9409], ["O", 0.198, 0.5769, 0.8391], ["Si", 0.6905, 0.4095, 0.772], ["O", 0.9879, 0.5035, 0.9647], ["Ho", 0.5571, 0.8473, 0.7314], ["O", 0.3854, 0.9336, 0.694], ["O", 0.512, 0.5554, 0.9626], ["Si", 0.1199, 0.8193, 0.8508], ["Si", 0.1912, 0.6343, 0.7531], ["O", 0.8938, 0.5832, 0.9073], ["Si", 0.6601, 0.6834, 0.9509], ["O", 0.9457, 0.0865, 0.9264], ["Si", 0.92, 0.42, 0.7347], ["O", 0.8354, 0.7674, 0.7756], ["O", 0.8744, 0.2892, 0.7149], ["Si", 0.0962, 0.5675, 0.6471], ["O", 0.6086, 0.1071, 0.7148], ["O", 0.5468, 0.0118, 0.7802], ["O", 0.7882, 0.6586, 0.9627], ["O", 0.6849, 0.8339, 0.9631], ["Ho", 0.7277, 0.9629, 0.9195], ["O", 0.3318, 0.6845, 0.9622], ["O", 0.5264, 0.8714, 0.8751], ["O", 0.2407, 0.3476, 0.6173], ["Si", 0.5514, 0.8978, 0.8012], ["Si", 0.3346, 0.209, 0.9295], ["O", 0.65, 0.7069, 0.7285], ["Ho", 0.0962, 0.8883, 0.7816], ["O", 0.9631, 0.9461, 0.6164], ["O", 0.0257, 0.9559, 0.9623], ["O", 0.3416, 0.2077, 0.9626], ["O", 0.2922, 0.8235, 0.9216], ["O", 0.2131, 0.7272, 0.6573], ["Si", 0.3144, 0.9849, 0.6242], ["O", 0.9093, 0.767, 0.7268], ["O", 0.1392, 0.3773, 0.9605], ["Si", 0.9844, 0.3615, 0.9523], ["O", 0.372, 0.6298, 0.6179], ["Si", 0.4963, 0.1061, 0.6924], ["O", 0.362, 0.147, 0.6152], ["O", 0.7833, 0.1438, 0.619], ["O", 0.3525, 0.3516, 0.918], ["O", 0.5404, 0.475, 0.614], ["Si", 0.7674, 0.1256, 0.7089], ["Ho", 0.6471, 0.6542, 0.8048], ["Si", 0.3041, 0.103, 0.831], ["O", 0.4321, 0.2071, 0.6954], ["O", 0.4502, 0.9633, 0.6173], ["O", 0.4542, 0.1746, 0.9161], ["O", 0.6939, 0.4767, 0.8014], ["Ho", 0.6178, 0.9502, 0.6481], ["O", 0.435, 0.111, 0.8143], ["Ho", 0.7819, 0.7106, 0.88], ["O", 0.1039, 0.7253, 0.7489], ["Si", 0.2411, 0.8566, 0.6765], ["O", 0.6536, 0.475, 0.6599], ["O", 0.5805, 0.7948, 0.7826], ["Si", 0.6525, 0.8815, 0.8559], ["Si", 0.489, 0.4098, 0.8438], ["O", 0.2702, 0.9878, 0.6563], ["O", 0.9797, 0.4681, 0.872], ["O", 0.6599, 0.9671, 0.8273], ["Si", 0.149, 0.5775, 0.8707], ["O", 0.9493, 0.4995, 0.6622], ["O", 0.1105, 0.8061, 0.6966], ["Si", 0.2391, 0.6914, 0.8152], ["O", 0.1445, 0.7733, 0.819], ["O", 0.257, 0.981, 0.856], ["Ho", 0.6098, 0.6492, 0.6829], ["O", 0.1831, 0.8142, 0.9672], ["O", 0.3993, 0.8119, 0.8168], ["Ho", 0.4274, 0.287, 0.655], ["O", 0.1725, 0.4779, 0.6545], ["O", 0.9676, 0.3796, 0.92], ["O", 0.337, 0.709, 0.7388], ["O", 0.375, 0.2478, 0.8491], ["O", 0.9467, 0.8502, 0.9145], ["O", 0.8099, 0.6651, 0.6164], ["O", 0.9187, 0.5417, 0.7158], ["Si", 0.6157, 0.2191, 0.9264], ["O", 0.1725, 0.7404, 0.8724], ["O", 0.6476, 0.2891, 0.9568], ["O", 0.7225, 0.3209, 0.9022]]}, "structure_after_r2scan": {"lattice_angstrom": [[9.567, 5.524, 0.0], [-9.567, 5.524, 0.0], [0.0, 0.0, 48.495]], "sites_fractional": [["Ga", 0.0095, 0.5066, 0.5797], ["Ga", 0.1671, 0.8303, 0.5749], ["Ga", 0.9978, 0.9949, 0.5795], ["Ga", 0.1751, 0.3336, 0.5816], ["Ga", 0.3363, 0.6623, 0.5808], ["Ga", 0.3359, 0.1655, 0.5769], ["Ga", 0.5014, 0.4981, 0.577], ["Ga", 0.6679, 0.8346, 0.5782], ["Ga", 0.4962, 0.9976, 0.5794], ["Ga", 0.6715, 0.3366, 0.5774], ["Ga", 0.836, 0.6682, 0.5755], ["Ga", 0.828, 0.1629, 0.583], ["N", 0.1754, 0.6669, 0.5645], ["N", 0.3365, 0.0007, 0.5635], ["N", 0.1654, 0.1636, 0.5669], ["N", 0.3354, 0.4979, 0.5651], ["N", 0.5004, 0.8329, 0.5667], ["N", 0.5026, 0.3316, 0.5643], ["N", 0.6677, 0.668, 0.5646], ["N", 0.8343, 0.0029, 0.566], ["N", 0.6646, 0.1656, 0.5665], ["N", 0.8405, 0.5031, 0.5649], ["N", 0.9995, 0.8325, 0.5639], ["N", 0.002, 0.3312, 0.569], ["Ga", 0.1683, 0.666, 0.5249], ["Ga", 0.3348, 0.0006, 0.5243], ["Ga", 0.1659, 0.1666, 0.5258], ["Ga", 0.3329, 0.4998, 0.5253], ["Ga", 0.4992, 0.8329, 0.5258], ["Ga", 0.5004, 0.333, 0.5246], ["Ga", 0.6664, 0.6672, 0.5246], ["Ga", 0.8337, 0.0013, 0.5258], ["Ga", 0.6664, 0.1659, 0.5258], ["Ga", 0.835, 0.5005, 0.5247], ["Ga", 0.9998, 0.8339, 0.5242], ["Ga", 0.0001, 0.3323, 0.527], ["N", 0.0, 0.5, 0.5118], ["N", 0.1667, 0.8333, 0.5118], ["N", 0.0, 0.0, 0.5118], ["N", 0.1667, 0.3333, 0.5118], ["N", 0.3333, 0.6667, 0.5118], ["N", 0.3333, 0.1667, 0.5118], ["N", 0.5, 0.5, 0.5118], ["N", 0.6667, 0.8333, 0.5118], ["N", 0.5, 0.0, 0.5118], ["N", 0.6667, 0.3333, 0.5118], ["N", 0.8333, 0.6667, 0.5118], ["N", 0.8333, 0.1667, 0.5118], ["Ga", 0.0, 0.5, 0.4715], ["Ga", 0.1667, 0.8333, 0.4715], ["Ga", 0.0, 0.0, 0.4715], ["Ga", 0.1667, 0.3333, 0.4715], ["Ga", 0.3333, 0.6667, 0.4715], ["Ga", 0.3333, 0.1667, 0.4715], ["Ga", 0.5, 0.5, 0.4715], ["Ga", 0.6667, 0.8333, 0.4715], ["Ga", 0.5, 0.0, 0.4715], ["Ga", 0.6667, 0.3333, 0.4715], ["Ga", 0.8333, 0.6667, 0.4715], ["Ga", 0.8333, 0.1667, 0.4715], ["N", 0.1667, 0.6667, 0.4583], ["N", 0.3333, 1.0, 0.4583], ["N", 0.1667, 0.1667, 0.4583], ["N", 0.3333, 0.5, 0.4583], ["N", 0.5, 0.8333, 0.4583], ["N", 0.5, 0.3333, 0.4583], ["N", 0.6667, 0.6667, 0.4583], ["N", 0.8333, 1.0, 0.4583], ["N", 0.6667, 0.1667, 0.4583], ["N", 0.8333, 0.5, 0.4583], ["N", 0.0, 0.8333, 0.4583], ["N", 1.0, 0.3333, 0.4583], ["Ga", 0.1667, 0.6667, 0.4179], ["Ga", 0.3333, 1.0, 0.4179], ["Ga", 0.1667, 0.1667, 0.4179], ["Ga", 0.3333, 0.5, 0.4179], ["Ga", 0.5, 0.8333, 0.4179], ["Ga", 0.5, 0.3333, 0.4179], ["Ga", 0.6667, 0.6667, 0.4179], ["Ga", 0.8333, 1.0, 0.4179], ["Ga", 0.6667, 0.1667, 0.4179], ["Ga", 0.8333, 0.5, 0.4179], ["Ga", 0.0, 0.8333, 0.4179], ["Ga", 1.0, 0.3333, 0.4179], ["N", 0.0, 0.5, 0.4047], ["N", 0.1667, 0.8333, 0.4047], ["N", 0.0, 0.0, 0.4047], ["N", 0.1667, 0.3333, 0.4047], ["N", 0.3333, 0.6667, 0.4047], ["N", 0.3333, 0.1667, 0.4047], ["N", 0.5, 0.5, 0.4047], ["N", 0.6667, 0.8333, 0.4047], ["N", 0.5, 0.0, 0.4047], ["N", 0.6667, 0.3333, 0.4047], ["N", 0.8333, 0.6667, 0.4047], ["N", 0.8333, 0.1667, 0.4047], ["Ga", 0.0, 0.5, 0.3643], ["Ga", 0.1667, 0.8333, 0.3643], ["Ga", 0.0, 0.0, 0.3643], ["Ga", 0.1667, 0.3333, 0.3643], ["Ga", 0.3333, 0.6667, 0.3643], ["Ga", 0.3333, 0.1667, 0.3643], ["Ga", 0.5, 0.5, 0.3643], ["Ga", 0.6667, 0.8333, 0.3643], ["Ga", 0.5, 0.0, 0.3643], ["Ga", 0.6667, 0.3333, 0.3643], ["Ga", 0.8333, 0.6667, 0.3643], ["Ga", 0.8333, 0.1667, 0.3643], ["N", 0.1667, 0.6667, 0.3511], ["N", 0.3333, 1.0, 0.3511], ["N", 0.1667, 0.1667, 0.3511], ["N", 0.3333, 0.5, 0.3511], ["N", 0.5, 0.8333, 0.3511], ["N", 0.5, 0.3333, 0.3511], ["N", 0.6667, 0.6667, 0.3511], ["N", 0.8333, 1.0, 0.3511], ["N", 0.6667, 0.1667, 0.3511], ["N", 0.8333, 0.5, 0.3511], ["N", 0.0, 0.8333, 0.3511], ["N", 1.0, 0.3333, 0.3511], ["H", 0.3333, 1.0, 0.3301], ["H", 0.1667, 0.1667, 0.3301], ["H", 0.3333, 0.5, 0.3301], ["H", 0.5, 0.8333, 0.3301], ["H", 0.6667, 0.6667, 0.3301], ["H", 0.6667, 0.1667, 0.3301], ["H", 0.8333, 0.5, 0.3301], ["H", 0.0, 0.8333, 0.3301], ["H", 1.0, 0.3333, 0.3301], ["Ga", 0.9983, 0.5042, 0.0028], ["Ga", 0.1676, 0.8345, 0.0027], ["Ga", 0.0007, 0.9955, 0.9978], ["Ga", 0.1605, 0.3354, 0.9988], ["Ga", 0.3328, 0.6654, 0.001], ["Ga", 0.3316, 0.1701, 0.9985], ["Ga", 0.4978, 0.501, 0.9996], ["Ga", 0.6664, 0.8377, 0.0009], ["Ga", 0.4955, 0.9978, 0.0013], ["Ga", 0.6613, 0.3243, 0.9948], ["Ga", 0.822, 0.6624, 0.002], ["Ga", 0.8342, 0.1705, 0.0006], ["N", 0.1679, 0.6672, 0.0148], ["N", 0.3309, 0.0052, 0.0138], ["N", 0.1624, 0.1682, 0.0115], ["N", 0.3297, 0.4968, 0.0125], ["N", 0.4991, 0.8321, 0.0142], ["N", 0.5028, 0.3358, 0.0114], ["N", 0.6611, 0.6682, 0.0144], ["N", 0.837, 0.0029, 0.0121], ["N", 0.6637, 0.165, 0.0125], ["N", 0.8235, 0.4945, 0.0122], ["N", 0.9952, 0.8274, 0.0133], ["N", 0.9998, 0.3369, 0.0145], ["Ga", 0.1672, 0.6666, 0.0544], ["Ga", 0.3334, 0.0016, 0.0538], ["Ga", 0.1661, 0.167, 0.0525], ["Ga", 0.3326, 0.4991, 0.0532], ["Ga", 0.5001, 0.8332, 0.0539], ["Ga", 0.5014, 0.3337, 0.0523], ["Ga", 0.6654, 0.6668, 0.0541], ["Ga", 0.8346, 0.0007, 0.053], ["Ga", 0.6664, 0.1674, 0.053], ["Ga", 0.8306, 0.4981, 0.0531], ["Ga", 0.9992, 0.8329, 0.0537], ["Ga", 0.0007, 0.3336, 0.054], ["N", 0.0, 0.5, 0.0668], ["N", 0.1667, 0.8333, 0.0668], ["N", 0.0, 0.0, 0.0668], ["N", 0.1667, 0.3333, 0.0668], ["N", 0.3333, 0.6667, 0.0668], ["N", 0.3333, 0.1667, 0.0668], ["N", 0.5, 0.5, 0.0668], ["N", 0.6667, 0.8333, 0.0668], ["N", 0.5, 0.0, 0.0668], ["N", 0.6667, 0.3333, 0.0668], ["N", 0.8333, 0.6667, 0.0668], ["N", 0.8333, 0.1667, 0.0668], ["Ga", 0.0, 0.5, 0.1071], ["Ga", 0.1667, 0.8333, 0.1071], ["Ga", 0.0, 0.0, 0.1071], ["Ga", 0.1667, 0.3333, 0.1071], ["Ga", 0.3333, 0.6667, 0.1071], ["Ga", 0.3333, 0.1667, 0.1071], ["Ga", 0.5, 0.5, 0.1071], ["Ga", 0.6667, 0.8333, 0.1071], ["Ga", 0.5, 0.0, 0.1071], ["Ga", 0.6667, 0.3333, 0.1071], ["Ga", 0.8333, 0.6667, 0.1071], ["Ga", 0.8333, 0.1667, 0.1071], ["N", 0.1667, 0.6667, 0.1203], ["N", 0.3333, 1.0, 0.1203], ["N", 0.1667, 0.1667, 0.1203], ["N", 0.3333, 0.5, 0.1203], ["N", 0.5, 0.8333, 0.1203], ["N", 0.5, 0.3333, 0.1203], ["N", 0.6667, 0.6667, 0.1203], ["N", 0.8333, 1.0, 0.1203], ["N", 0.6667, 0.1667, 0.1203], ["N", 0.8333, 0.5, 0.1203], ["N", 0.0, 0.8333, 0.1203], ["N", 1.0, 0.3333, 0.1203], ["Ga", 0.1667, 0.6667, 0.1607], ["Ga", 0.3333, 1.0, 0.1607], ["Ga", 0.1667, 0.1667, 0.1607], ["Ga", 0.3333, 0.5, 0.1607], ["Ga", 0.5, 0.8333, 0.1607], ["Ga", 0.5, 0.3333, 0.1607], ["Ga", 0.6667, 0.6667, 0.1607], ["Ga", 0.8333, 1.0, 0.1607], ["Ga", 0.6667, 0.1667, 0.1607], ["Ga", 0.8333, 0.5, 0.1607], ["Ga", 0.0, 0.8333, 0.1607], ["Ga", 1.0, 0.3333, 0.1607], ["N", 0.0, 0.5, 0.1739], ["N", 0.1667, 0.8333, 0.1739], ["N", 0.0, 0.0, 0.1739], ["N", 0.1667, 0.3333, 0.1739], ["N", 0.3333, 0.6667, 0.1739], ["N", 0.3333, 0.1667, 0.1739], ["N", 0.5, 0.5, 0.1739], ["N", 0.6667, 0.8333, 0.1739], ["N", 0.5, 0.0, 0.1739], ["N", 0.6667, 0.3333, 0.1739], ["N", 0.8333, 0.6667, 0.1739], ["N", 0.8333, 0.1667, 0.1739], ["Ga", 0.0, 0.5, 0.2142], ["Ga", 0.1667, 0.8333, 0.2142], ["Ga", 0.0, 0.0, 0.2142], ["Ga", 0.1667, 0.3333, 0.2142], ["Ga", 0.3333, 0.6667, 0.2142], ["Ga", 0.3333, 0.1667, 0.2142], ["Ga", 0.5, 0.5, 0.2142], ["Ga", 0.6667, 0.8333, 0.2142], ["Ga", 0.5, 0.0, 0.2142], ["Ga", 0.6667, 0.3333, 0.2142], ["Ga", 0.8333, 0.6667, 0.2142], ["Ga", 0.8333, 0.1667, 0.2142], ["N", 0.1667, 0.6667, 0.2274], ["N", 0.3333, 1.0, 0.2274], ["N", 0.1667, 0.1667, 0.2274], ["N", 0.3333, 0.5, 0.2274], ["N", 0.5, 0.8333, 0.2274], ["N", 0.5, 0.3333, 0.2274], ["N", 0.6667, 0.6667, 0.2274], ["N", 0.8333, 1.0, 0.2274], ["N", 0.6667, 0.1667, 0.2274], ["N", 0.8333, 0.5, 0.2274], ["N", 0.0, 0.8333, 0.2274], ["N", 1.0, 0.3333, 0.2274], ["H", 0.3333, 1.0, 0.2485], ["H", 0.1667, 0.1667, 0.2485], ["H", 0.3333, 0.5, 0.2485], ["H", 0.5, 0.8333, 0.2485], ["H", 0.6667, 0.6667, 0.2485], ["H", 0.6667, 0.1667, 0.2485], ["H", 0.8333, 0.5, 0.2485], ["H", 0.0, 0.8333, 0.2485], ["H", 1.0, 0.3333, 0.2485], ["O", 0.1721, 0.8637, 0.6109], ["Si", 0.8185, 0.8258, 0.6292], ["O", 0.6079, 0.4858, 0.8688], ["O", 0.1859, 0.0748, 0.9188], ["O", 0.5441, 0.798, 0.6835], ["O", 0.4499, 0.474, 0.8235], ["O", 0.2391, 0.5434, 0.8922], ["O", 0.0534, 0.5612, 0.615], ["O", 0.8164, 0.3938, 0.7624], ["O", 0.7135, 0.391, 0.6149], ["O", 0.0772, 0.4785, 0.749], ["O", 0.6496, 0.7012, 0.9181], ["O", 0.2999, 0.006, 0.7727], ["Si", 0.3287, 0.822, 0.9528], ["O", 0.9701, 0.7814, 0.8546], ["Si", 0.0247, 0.997, 0.9297], ["O", 0.1585, 0.0447, 0.818], ["Si", 0.4532, 0.1021, 0.7858], ["Si", 0.8884, 0.4334, 0.8998], ["O", 0.4029, 0.4933, 0.66], ["O", 0.8608, 0.2153, 0.9641], ["O", 0.2338, 0.6517, 0.7858], ["O", 0.7987, 0.9279, 0.8775], ["O", 0.5499, 0.1837, 0.6582], ["Si", 0.2962, 0.4971, 0.637], ["Si", 0.0129, 0.7103, 0.7224], ["Si", 0.6818, 0.5107, 0.6272], ["O", 0.6115, 0.0702, 0.9188], ["O", 0.6816, 0.8343, 0.617], ["O", 0.6604, 0.7361, 0.8451], ["O", 0.6998, 0.0225, 0.7307], ["Ho", 0.3193, 0.5092, 0.9293], ["Ho", 0.4216, 0.9588, 0.8895], ["O", 0.4612, 0.9589, 0.965], ["O", 0.5465, 0.2546, 0.7718], ["Ho", 0.778, 0.2923, 0.6497], ["O", 0.742, 0.112, 0.6774], ["O", 0.6782, 0.5192, 0.7503], ["Si", 0.7612, 0.6892, 0.7459], ["O", 0.7895, 0.8006, 0.6611], ["Ho", 0.9834, 0.7095, 0.9418], ["O", 0.1941, 0.57, 0.8378], ["Si", 0.6851, 0.4108, 0.7732], ["O", 0.9883, 0.5022, 0.9646], ["Ho", 0.5334, 0.8208, 0.7304], ["O", 0.4025, 0.9602, 0.6914], ["O", 0.509, 0.552, 0.9622], ["Si", 0.1253, 0.8165, 0.8528], ["Si", 0.1859, 0.6424, 0.7544], ["O", 0.8967, 0.58, 0.9072], ["Si", 0.6572, 0.6803, 0.9507], ["O", 0.9379, 0.0745, 0.9264], ["Si", 0.9212, 0.4204, 0.7369], ["O", 0.8279, 0.7681, 0.775], ["O", 0.8786, 0.2862, 0.7181], ["Si", 0.0837, 0.5692, 0.6479], ["O", 0.6114, 0.19, 0.7113], ["O", 0.5413, 0.0183, 0.7859], ["O", 0.7844, 0.6546, 0.9628], ["O", 0.6813, 0.8306, 0.9626], ["Ho", 0.723, 0.9521, 0.9177], ["O", 0.332, 0.6798, 0.9624], ["O", 0.5517, 0.8775, 0.8772], ["O", 0.2417, 0.3541, 0.6179], ["Si", 0.5516, 0.8996, 0.8038], ["Si", 0.3342, 0.2056, 0.9291], ["O", 0.6438, 0.7041, 0.7282], ["Ho", 0.0927, 0.8916, 0.7863], ["O", 0.958, 0.9497, 0.6162], ["O", 0.0239, 0.9512, 0.9624], ["O", 0.3403, 0.2043, 0.9622], ["O", 0.3133, 0.8186, 0.9204], ["O", 0.202, 0.7257, 0.6602], ["Si", 0.3078, 0.986, 0.625], ["O", 0.8948, 0.7531, 0.7249], ["O", 0.1398, 0.3752, 0.9603], ["Si", 0.9852, 0.3603, 0.9523], ["O", 0.3633, 0.6373, 0.6176], ["Si", 0.4838, 0.1387, 0.6895], ["O", 0.3498, 0.1457, 0.6149], ["O", 0.7764, 0.1454, 0.6195], ["O", 0.3537, 0.3496, 0.9179], ["O", 0.5357, 0.4794, 0.6135], ["Si", 0.7336, 0.1456, 0.7102], ["Ho", 0.6363, 0.6467, 0.8048], ["Si", 0.2975, 0.1054, 0.836], ["O", 0.3929, 0.2139, 0.6921], ["O", 0.4466, 0.9669, 0.6184], ["O", 0.4543, 0.1704, 0.9161], ["O", 0.6986, 0.4866, 0.802], ["Ho", 0.6045, 0.9414, 0.6494], ["O", 0.4323, 0.1262, 0.8187], ["Ho", 0.7865, 0.7056, 0.8805], ["O", 0.0909, 0.7266, 0.753], ["Si", 0.2439, 0.8639, 0.6782], ["O", 0.6466, 0.4847, 0.6593], ["O", 0.5648, 0.7896, 0.7839], ["Si", 0.6693, 0.8805, 0.8561], ["Si", 0.4798, 0.4082, 0.8492], ["O", 0.2556, 0.9825, 0.6564], ["O", 0.979, 0.4617, 0.8715], ["O", 0.6728, 0.9654, 0.8279], ["Si", 0.1488, 0.5679, 0.8699], ["O", 0.9343, 0.4949, 0.6622], ["O", 0.1265, 0.8209, 0.7015], ["Si", 0.2496, 0.6999, 0.8168], ["O", 0.1521, 0.778, 0.8203], ["O", 0.2599, 0.9774, 0.8593], ["Ho", 0.608, 0.6468, 0.6826], ["O", 0.1835, 0.8108, 0.9651], ["O", 0.408, 0.8189, 0.823], ["Ho", 0.411, 0.2978, 0.6516], ["O", 0.1606, 0.4782, 0.6535], ["O", 0.9717, 0.3792, 0.9199], ["O", 0.3109, 0.7136, 0.7337], ["O", 0.361, 0.2474, 0.8547], ["O", 0.9499, 0.8429, 0.9148], ["O", 0.8046, 0.6707, 0.6163], ["O", 0.936, 0.5457, 0.7166], ["Si", 0.6166, 0.2168, 0.9266], ["O", 0.1782, 0.7324, 0.8727], ["O", 0.6483, 0.2891, 0.9568], ["O", 0.7243, 0.3186, 0.9024]]}, "definitions": "The barrier for holes is the channel's valence edge less the insulator's, and that for electrons is the insulator's conduction edge less the channel's. By our own rule, the glass's valence edge passes over one filled level for every 20 anions, which in oxides usually puts it 0.2 to 0.7 eV under the highest, and with nitrogen can put it further. Its conduction edge passes over up to as many empty levels that are spread over fewer than ten atoms.", "run_times": ["r²SCAN and HSE06 on the channel's crystal in our DFT code (4 atoms): 11 s on 16 vCPUs (Intel Xeon).", "melt, quench and vibrations of the glass with PET-MAD, 6 runs (114 atoms): 1,840 to 2,635 s each on 4 vCPUs (AMD EPYC).", "r²SCAN relaxation of the glass in our DFT code, 6 runs (114 atoms): 258 to 457 s each on 16 vCPUs (Intel Xeon).", "levels of the glass in our DFT code, once with HSE06 and twice with dielectric-dependent PBE0, 6 runs (114 atoms): 359 to 662 s each on 16 vCPUs (Intel Xeon).", "melt and quench of the insulator on the channel with PET-MAD, 10 runs (291 atoms): 705 to 2,566 s each on 16 vCPUs (AMD EPYC, Intel Xeon).", "r²SCAN relaxation of the stack in our DFT code, 10 runs (381 atoms): 443 to 1,013 s each on 16 vCPUs (Intel Xeon)."]}